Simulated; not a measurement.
{"subject": "cubic ZnS with Al on 1.56% of the Zn sites (4.0×10²⁰ cm⁻³)", "series": ["Dopants on 1.56% of the Zn sites of cubic ZnS (4.0×10²⁰ cm⁻³)", "Al on Zn in cubic ZnS"], "host": {"name": "cubic ZnS", "space_group": "F-43m", "conventional_vectors_ang": {"a": [5.39, 0.0, 0.0], "b": [0.0, 5.39, 0.0], "c": [0.0, 0.0, 5.39]}, "about": "Its lattice was relaxed beforehand in our DFT code, with r²SCAN.", "conduction_edge_at": "Γ", "valence_edge_at": "Γ"}, "cell": {"about": "One neutral dopant in a periodic cell with the undoped lattice, so the dopants form an ordered array, all of them substitutional, with no pairs, clusters or compensating defects. It doesn't show whether so much can be dissolved, or how much of it would be active in a real sample. In particular, one neutral dopant can't form a negative DX centre by taking another's electron.", "formula": "Zn63S64Al", "nearest_dopants_apart_ang": 15.2, "vectors_ang": [[0.0, 10.78, 10.78], [10.78, 0.0, 10.78], [10.78, 10.78, 0.0]]}, "structure": {"method": "r²SCAN in VASP 6.6.1 (our patched build), on a k-mesh of 3×3×3, through Γ, with our own optimiser. PBEsol first relaxed 6 starts with no symmetry in a cell of 64 atoms: the dopant on its site, with its neighbours moved out or in, with a bond broken in either of two ways, and shaken. r²SCAN then relaxed the lowest few there, each with the symmetry that it nearly had, and the best once more with no symmetry and a bond stretched. The lowest, and up to three others that might be lower at this concentration, were then relaxed in this cell. A form with less symmetry is taken only if it's lower by about 0.03 eV. In r²SCAN, a dopant whose valence differs from the replaced atom's began with a moment, and unless one is given lost it, or was lower without it. A hybrid's own relaxation, which wasn't run, might trap a carrier that this leaves free.", "site": "Zn site, beside 4 S", "point_group": "-43m", "keeps_the_site's_symmetry": true, "dopant's_move_ang": 0.0, "bonds_ang": ["S 2.277", "S 2.277", "S 2.277", "S 2.277"], "the_replaced_atom's_bonds_ang": ["S 2.334", "S 2.334", "S 2.334", "S 2.334"], "atoms_near_the_dopant_ang": ["Al 0.000 0.000 0.000", "S 1.314 -1.315 -1.315", "S -1.315 1.314 -1.315", "S -1.314 -1.315 1.314", "S 1.314 1.314 1.314", "Zn 2.715 2.715 -0.030", "Zn -2.715 -2.715 -0.030", "Zn 2.715 -0.030 2.715", "Zn 0.030 -2.715 2.715", "Zn -2.715 -0.030 -2.715", "Zn 0.030 2.715 -2.715", "Zn -0.030 2.715 2.715", "Zn -2.715 0.030 2.715", "Zn -2.715 2.715 0.030", "Zn -0.030 -2.715 -2.715", "Zn 2.715 0.030 -2.715", "Zn 2.715 -2.715 0.030"]}, "lattice_strain": {"method": "r²SCAN in VASP 6.6.1 (our patched build): the doped cell's stress, less the undoped cell's and corrected for the plane waves' cutoff and the forces left on its atoms, over the host's stiffness. This is the strain that would free the cell, to first order, averaged over the dopant's orientations. It includes the free carriers' own effect. The bands below are at the undoped lattice, and the gap's further change is the undoped host's under this strain, in r²SCAN.", "known_error": "Against measured lattices, for 17 dopants in Si, Ge, diamond, GaAs, GaSb and two oxides, the median error in the strain over the dopants' density was 0.25 Å³, or 9%, with every sign right, which passed our check. In those oxides, Nb's in SrTiO₃ was 1% too large, and Sn's in In₂O₃ 37% too small. It has no layered host.", "mean_linear_strain_percent": 0.152, "linear_strain_over_the_dopants'_density_ang3": 3.81, "gap's_further_change_eV": -0.021}, "bands": {"method": "Each method is a self-consistent run in VASP 6.6.1 (our patched build) on the structure above, with a Gaussian smearing of 0.08 eV and no spin–orbit coupling. Our own script unfolds its orbitals by projecting them on the host's Bloch states. A doped cell's band edge is where most of the weight of the host's edge state has gone, so the dopant's own states may lie in the gap beyond it. Where the dopant splits degenerate states, an edge or valley is the mean of those that fold onto one k-point of the cell. Changes are from the same cell with no dopant, and an edge's own shift is against the mean potential at the cores of the host's atoms beyond the dopant's neighbours. A share on an atom is that of the weight within all the atoms' spheres. Carriers count as free where over half of their orbital (or 35%, if that gives a whole number of them) lies on the host's few states nearest the edge, or nearly all on its nearest dozen, and the edge itself holds some. Two filled orbitals that share one such state evenly count as one. The plane waves reach 430 eV, with the PAW files Al_GW, S_GW and Zn_GW. The undoped host's Fermi surface for that many carriers comes from fine k-meshes of its primitive cell, in the same method, at 0 K, and gives the rigid bands' values. The unfolded band's shift and slope at one pair of k-points then give the values with the dopant, and those with the same carriers in a uniform background in its place. Those points lie away from the array's Bragg planes, on HSE06's surface for the nearest of 0.5, 1, 2 or 3 carriers in the cell. An ordered array also slows an orbital just by mixing in the host's states that it folds nearby, as a random alloy wouldn't. So the slope is divided by that which the same mixture of up to 14 of the nearest would have in the rigid bands. The Fermi level and the edges keep the array's repulsion between those states, except among nearly level ones, whose mean is taken. The optical mass is ne²/ε₀ωp², with ωp unscreened, so a measured plasma edge lies lower by about √ε∞. It has no enhancement by phonons. None of these functionals has the carriers' dynamical screening, which narrows a real doped crystal's gap, and only the hybrid has part of their exchange. The absorption edge is the lowest vertical transition that the carriers don't block, whether or not it's allowed, with no excitons or band tails. The band that holds no carriers is taken to shift as its edge does. The array folds host states near the conduction edge onto each other, and the dopant's self-consistent potential mixes them. The scattering potential is the root-mean-square matrix element between those that first become nearly level, about 0.81 eV from the edge and 0.51 Å⁻¹ apart, times the cell's volume. Where a second band is nearly level at the same wavevector, the mean includes the element with it too, which may be zero by symmetry. In the Born approximation the rate of scattering between them goes as its square. It isn't a mobility, and says nothing of scattering between other states. It's left out where the dopant mixes them strongly with further levels.", "known_error": "The masses missed our check against measured plasma energies: for 10 pairs of host and dopant, HSE06's median error was 32%, and the meta-GGAs' 19 to 34%. In HSE06, Mo in In₂O₃ got no mass, and counts as a miss. P in Ge was within 1%, Sn in In₂O₃ about 10% too light, C in GaAs 45% too heavy, and Nb in SrTiO₃ 65% too light. Two labs' masses for Al in ZnO themselves differ by a factor of 1.8. The rise of the absorption edge, or of the Fermi level over the valence edge, missed our check: for 10 donors in oxides and GaN, HSE06's was always above the measured one, by a median of 0.24 eV, or 82%, and the meta-GGAs' by 0.23 to 0.29 eV. It had the right order in 39 of the 41 pairs of one lab's samples that differ by over 0.05 eV. The gap's narrowing by carriers missed our check: for Si in β-Ga₂O₃ and Zn in GaAs, HSE06 gave only about 12% of that inferred from measurements, and the meta-GGAs about 5%. In our tests on F in ZnO and Al in Si, a cutoff of 620 eV with finer grids moved the meta-GGAs' change of gap, Fermi level and mass by at most 1%. For Al in 54 atoms of Si, a finer k-mesh moved HSE06's by 3%, 1% and under 1%. The array's shape matters. For 147 dopants in two shapes of cell, scaled to one concentration, r²SCAN's change of gap differed by a median of 0.012 eV (28% of it), and for one in ten by over 0.04 eV, or more than its own size. Between two shapes of cell, for 120 donors and acceptors in r²SCAN, the dopant's effect on the Fermi level differed by a median of 0.006 eV (2% of its depth), and for one in ten by over 0.04 eV (9%). Its effect on the mass differed by under 4% of the mass for nine in ten.", "r²SCAN, a meta-GGA": {"k_mesh": "3×3×3, through Γ", "spin": "It was run without spin.", "outcome": "Each dopant gives 1 free electron to the host's conduction band, or 4.0×10²⁰ cm⁻³.", "undoped_gap_eV": 2.704, "gap_change_eV": -0.012, "conduction_edge": {"shift_eV": -0.037, "weight_kept_percent": 99, "on_the_dopant_percent": 0.9}, "valence_edge": {"shift_eV": -0.025, "weight_kept_percent": 96, "on_the_dopant_percent": 0.0}, "free_electrons": {"with_the_dopant": {"fermi_level_above_the_conduction_edge_eV": 0.727, "fermi_level_above_the_valence_edge_eV": 3.419, "absorption_edge's_rise_eV": 0.776, "optical_mass_in_electron_masses": 0.36, "unscreened_plasma_energy_eV": 1.24}, "undoped_in_a_uniform_background": {"gap_change_eV": -0.009, "fermi_level_above_the_conduction_edge_eV": 0.733, "absorption_edge's_rise_eV": 0.785, "optical_mass_in_electron_masses": 0.358, "unscreened_plasma_energy_eV": 1.24}, "undoped_with_rigid_bands": {"fermi_level_above_the_conduction_edge_eV": 0.732, "absorption_edge's_rise_eV": 0.792, "optical_mass_in_electron_masses": 0.358, "unscreened_plasma_energy_eV": 1.24, "states_at_the_fermi_level_per_eV_cm3": 1.1e+21}, "rigid_bands'_change_with_spin_orbit_coupling": {"fermi_level's_depth_eV": 0.0, "optical_mass_percent": 0}}, "band_at_the_fermi_surface": {"slope_over_the_undoped_band's": 1.0, "with_only_the_seven_nearest_put_down_to_the_array": 0.99, "with_the_array's_own_slowing": 0.99, "weight_kept_percent": 98, "on_the_dopant_percent": 1.1, "mostly_in_its_shell": "s", "on_the_replaced_atom_when_undoped_percent": 0.7}, "scattering_potential_for_electrons_eV_ang3": 73.0}, "TASK, a meta-GGA made for band gaps": {"k_mesh": "3×3×3, through Γ", "spin": "It was run without spin.", "outcome": "Each dopant gives 1 free electron to the host's conduction band, or 4.0×10²⁰ cm⁻³.", "undoped_gap_eV": 3.822, "gap_change_eV": -0.029, "conduction_edge": {"shift_eV": -0.055, "weight_kept_percent": 99, "on_the_dopant_percent": 0.7}, "valence_edge": {"shift_eV": -0.025, "weight_kept_percent": 96, "on_the_dopant_percent": 0.0}, "free_electrons": {"with_the_dopant": {"fermi_level_above_the_conduction_edge_eV": 0.634, "fermi_level_above_the_valence_edge_eV": 4.427, "absorption_edge's_rise_eV": 0.668, "optical_mass_in_electron_masses": 0.399, "unscreened_plasma_energy_eV": 1.17}, "undoped_in_a_uniform_background": {"gap_change_eV": -0.028, "fermi_level_above_the_conduction_edge_eV": 0.641, "absorption_edge's_rise_eV": 0.677, "optical_mass_in_electron_masses": 0.396, "unscreened_plasma_energy_eV": 1.18}, "undoped_with_rigid_bands": {"fermi_level_above_the_conduction_edge_eV": 0.638, "absorption_edge's_rise_eV": 0.701, "optical_mass_in_electron_masses": 0.398, "unscreened_plasma_energy_eV": 1.18, "states_at_the_fermi_level_per_eV_cm3": 1.2e+21}}, "band_at_the_fermi_surface": {"slope_over_the_undoped_band's": 1.0, "with_only_the_seven_nearest_put_down_to_the_array": 0.99, "with_the_array's_own_slowing": 0.99, "weight_kept_percent": 98, "on_the_dopant_percent": 0.9, "mostly_in_its_shell": "s", "on_the_replaced_atom_when_undoped_percent": 0.7}, "scattering_potential_for_electrons_eV_ang3": 79.0}, "LAK, a meta-GGA made for gaps and bonding": {"k_mesh": "3×3×3, through Γ", "spin": "It was run without spin.", "outcome": "Each dopant gives 1 free electron to the host's conduction band, or 4.0×10²⁰ cm⁻³.", "undoped_gap_eV": 3.191, "gap_change_eV": -0.009, "conduction_edge": {"shift_eV": -0.034, "weight_kept_percent": 99, "on_the_dopant_percent": 1.1}, "valence_edge": {"shift_eV": -0.025, "weight_kept_percent": 96, "on_the_dopant_percent": 0.0}, "free_electrons": {"with_the_dopant": {"fermi_level_above_the_conduction_edge_eV": 0.673, "fermi_level_above_the_valence_edge_eV": 3.855, "absorption_edge's_rise_eV": 0.724, "optical_mass_in_electron_masses": 0.376, "unscreened_plasma_energy_eV": 1.21}, "undoped_in_a_uniform_background": {"gap_change_eV": -0.001, "fermi_level_above_the_conduction_edge_eV": 0.68, "absorption_edge's_rise_eV": 0.739, "optical_mass_in_electron_masses": 0.374, "unscreened_plasma_energy_eV": 1.21}, "undoped_with_rigid_bands": {"fermi_level_above_the_conduction_edge_eV": 0.68, "absorption_edge's_rise_eV": 0.74, "optical_mass_in_electron_masses": 0.374, "unscreened_plasma_energy_eV": 1.21, "states_at_the_fermi_level_per_eV_cm3": 1.2e+21}}, "band_at_the_fermi_surface": {"slope_over_the_undoped_band's": 0.99, "with_only_the_seven_nearest_put_down_to_the_array": 0.99, "with_the_array's_own_slowing": 0.98, "weight_kept_percent": 98, "on_the_dopant_percent": 1.4, "mostly_in_its_shell": "s", "on_the_replaced_atom_when_undoped_percent": 0.7}, "scattering_potential_for_electrons_eV_ang3": 84.0}, "no_result": {"HSE06": "It wasn't run in this cell."}, "agreement": "The methods agree on the number of free carriers. At the undoped lattice the gap narrows in r²SCAN and TASK, and changes by no more than 0.01 eV in LAK. Against the rigid bands', the optical mass changes by no more than 8% in r²SCAN, TASK and LAK."}, "run_times": ["PBEsol relaxation of a doped cell in VASP, 6 runs (64 atoms): 271 to 1,250 s each on 8 vCPUs (AMD EPYC).", "r²SCAN relaxation of a doped cell in VASP, 3 runs (64 to 128 atoms): 914 to 4,850 s each on 32 vCPUs (AMD EPYC, Intel Xeon).", "r²SCAN bands of the doped cell in VASP (128 atoms): 2,559 s on 32 vCPUs (AMD EPYC).", "r²SCAN bands of the undoped cell in VASP (128 atoms): 1,905 s on 32 vCPUs (Intel Xeon).", "r²SCAN bands of the undoped cell with carriers in a uniform background in VASP (128 atoms): 2,228 s on 32 vCPUs (AMD EPYC).", "TASK bands of the doped cell in VASP (128 atoms): 2,374 s on 32 vCPUs (Intel Xeon).", "TASK bands of the undoped cell in VASP (128 atoms): 2,257 s on 32 vCPUs (AMD EPYC).", "TASK bands of the undoped cell with carriers in a uniform background in VASP (128 atoms): 2,874 s on 32 vCPUs (AMD EPYC).", "LAK bands of the doped cell in VASP (128 atoms): 2,234 s on 32 vCPUs (AMD EPYC).", "LAK bands of the undoped cell in VASP (128 atoms): 2,827 s on 32 vCPUs (AMD EPYC).", "LAK bands of the undoped cell with carriers in a uniform background in VASP (128 atoms): 2,150 s on 32 vCPUs (Intel Xeon).", "r²SCAN stress of the doped cell in VASP (128 atoms): 5,199 s on 32 vCPUs (AMD EPYC).", "r²SCAN stress of the undoped cell in VASP (128 atoms): 3,055 s on 32 vCPUs (Intel Xeon)."]}